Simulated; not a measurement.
{"formula": "AlPO4", "space_group": "P2_1", "property": "lattice thermal conductivity", "of": {"temperature_K": 600}, "method": {"name": "the phonons' Boltzmann equation by relaxation times, with three-phonon and isotope scattering, and wave-like tunnelling between branches, on forces from r²SCAN", "program": "The DFT code and phono3py 4.13, with our own scripts for the force constants", "known_error": "In our tests near 300 K, some in PBEsol, crystals that were too anharmonic for this method or had imaginary modes came out at 0.3 to 4 times the measured value."}, "notes": ["An element's sites are numbered in the order in which the structure lists them.", "Wavevectors q are in the reciprocal axes of the conventional cell.", "The remaining notes are on the crystal's structure and ground state.", "A real form can lie above another if it is made at high pressure or temperature. DFT can also misrank two forms, as r²SCAN puts rutile above anatase, and hcp Co above bcc.", "The gap in r²SCAN is typically 20 to 30% too narrow, by our tests."], "caution": "Some of these results are doubtful; see the notes after them.", "structure": {"cell": {"a": 4.982, "b": 8.299, "c": 5.09, "beta": 119.03}, "sites": [["Al", "2a", 0.0743, 0, 0.3319], ["P", "2a", 0.2536, 0.6258, 0.3234], ["O", "2a", 0.0687, 0.5162, 0.418], ["O", "2a", 0.1501, 0.7994, 0.308], ["O", "2a", 0.203, 0.5718, 1.0158], ["O", "2a", 0.4049, 0.1149, 0.4502]], "relaxed_in": "r²SCAN", "starting_structure": "a calculated one from the Materials Project"}, "values": {"conductivity_W_per_m_K": null}, "ground_state": {"method": "r²SCAN", "program": "dft", "energy_above_hull_meV_per_atom": 10, "magnetic_order": "none"}, "notes_on_the_results": {"notes": ["The conductivity isn't settled, since the fitted force constants give imaginary phonons, among them one of 18i cm⁻¹ at q = (1/4, 0, 0) (in the Brillouin zone of P2_1), with 71% of its kinetic energy on O (35% on O2 and 18% on O1), 17% on P and 12% on Al, so the crystal may be unstable at 0 K in this method, though the error from the fit or the k-points can be as large in a soft mode.", "With the imaginary modes simply left out, phono3py gives 1.8 W/(m K) at 600 K, as a mean over directions, with principal values from 1.6 to 2.1. That is by relaxation times and tunnelling, and without four-phonon scattering. It may be far off, and counts as no value. In our test in DFT, five real crystals with modes of up to 110i cm⁻¹ came out at 0.3 to 1.9 times their measured conductivities.", "Its harmonic spectrum, by frozen waves, leaves it unsettled whether any mode is imaginary. The lowest came out at 6i cm⁻¹ at q = (1/5, 2/5, 2/5).", "The remaining notes are on the crystal's structure and ground state.", "The crystal lies 10 meV per atom above another structure of this formula, a measured one (COD 9010367) in space group P3_121."]}, "run_times": {"this_property": ["Drawing of randomly displaced supercells: 3 s on 4 vCPUs (AMD EPYC).", "r²SCAN single point, 84 runs: from 9 s (36 atoms, 6 k-points) to 19 s (60 atoms, 4 k-points) on 4 vCPUs (AMD EPYC), summing to 18 min.", "r²SCAN single point, 62 runs: from 6 s (48 atoms, 2×2×2 k-mesh) to 10 s (60 atoms, 6 k-points) on 16 vCPUs (AMD EPYC), summing to 7.8 min.", "r²SCAN DFPT permittivity and Born charges with their ground state (12 atoms, 48 k-points, further k-points of its own for the field's response): 10 s on 16 vCPUs (AMD EPYC).", "phono3py, harmonic phonons, after a fit of force constants to given forces (12 atoms, 693 q-points): 2.0 min on 16 vCPUs (AMD EPYC).", "phono3py, phonon Boltzmann transport by relaxation times with three-phonon scattering, after a fit of force constants to given forces (12 atoms, 693 q-points): 4.7 min on 16 vCPUs (Intel Xeon).", "Together these used 5.1 vCPU-hours."]}}